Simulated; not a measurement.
{"formula": "KGa3", "space_group": "I-4m2", "property": "refractive index and optical absorption", "method": {"name": "r²SCAN by independent particles, moved to HSE06's gap, without excitons, local fields, phonons or spin–orbit coupling", "program": "dft", "known_error": "In our tests on 54 crystals with direct gaps over 1.2 eV, it missed the refractive index measured below the gap by 3% on average, while Abbe numbers were about a quarter too high, and absorption near the edge was often only half the measured."}, "notes": ["Coordinates of k are in the reciprocal axes of the conventional cell."], "caution": "The crystal's structure or ground state is in some doubt; see the notes after the results.", "values": {"refractive_index_at_long_wavelengths": 4.99, "electronic_permittivity": 24.9, "refractive_index_at_589_nm": 5.26, "refractive_index_at_589_nm_by_polarisation": {"across c": 4.51, "along c": 6.51}, "birefringence_at_long_wavelengths": 0.583, "birefringence_at_589_nm": 1.992, "abbe_number": null, "onset_of_direct_absorption_at_1_per_μm_eV": 0.67, "onset_above_band_gap_eV": 0.12, "onset_of_direct_absorption_at_10_per_μm_eV": 0.89, "direct_absorption_at_589_nm_per_μm": 50, "efficiency_of_an_ideal_solar_cell_0.5_μm_thick_by_direct_absorption_percent": 16.4}, "structure": {"cell": {"a": 6.232, "c": 14.716}, "sites": [["K", "2a", 0, 0, 0], ["K", "4f", 0, 0.5, 0.1264], ["Ga", "2b", 0, 0, 0.5], ["Ga", "8i", 0.2058, 0, 0.2219], ["Ga", "8i", 0.3061, 0, 0.3923]], "relaxed_in": "r²SCAN", "starting_structure": "a measured one from the Crystallography Open Database"}, "ground_state": {"method": "r²SCAN", "program": "dft", "energy_above_hull_meV_per_atom": 0, "magnetic_order": "none"}, "notes_on_the_results": {"notes": ["Every transition is moved up by 0.15 eV, which makes the least direct gap 0.67 eV, as in HSE06. The band gap in HSE06 is 0.56 eV, and without phonons nothing is absorbed between the two.", "The transition across r²SCAN's least direct gap, at a point near k = (0.4, 0.4, 0.25), is weak: its Kane energy 2|p|²/m is 0.28 eV, as a mean over polarisations (0.42 across c and 0.02 along c). The first transition at that point whose mean Kane energy is 1 eV or more lies 0.55 eV higher.", "Some polarisation reaches 1 per μm at 0.67 eV, and at 0.81 eV all of them do, a spread of 0.13 eV. By axis, it is first reached at 0.67 eV across c and 0.81 eV along c.", "Up to 8 eV, the mean ε₂, smoothed, has peaks of 26 at 1.3 eV and 31 at 2.6 eV.", "Light of 589 nm lies above the direct gap, so the index there is the real part of a complex one, which we haven't tested and which can change fast with the wavelength. The mean index doesn't rise from 656 nm to 486, where it is 5.13 and 4.64, so it has no Abbe number.", "Sunlight (AM1.5G) offers 64.5 mA/cm² above the band gap of 0.56 eV, of which a film 500 nm thick on a mirror, with no reflection at its front, absorbs 60.9 by direct transitions. With only the radiative loss of a perfect absorber with that gap, a film's efficiency would be 16.4%.", "The onsets share the error of HSE06's gap. In our tests on 27 semiconductors to which it gave under 1 eV, HSE06 missed the measured gap by 0.2 eV on average.", "The remaining notes are on the crystal's structure and ground state.", "In r²SCAN, a gap as narrow as this crystal's is often half the real one, or less."]}, "run_times": {"this_property": ["HSE06 single point with band energies (12 atoms, 75 k-points, bands at 12 k-points): 84 s on 16 vCPUs (AMD EPYC).", "r²SCAN single point with independent-particle optics, 2 runs (12 atoms, 147 k-points): 33 s (1 k-point for the optics, 19 empty bands) and 5.5 min (53 empty bands) on 4 vCPUs (AMD EPYC).", "Together these used 47 vCPU-minutes."]}}